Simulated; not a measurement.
{"formula": "CrSe2", "space_group": "R3m", "property": "band gap", "method": {"name": "HSE06, without phonons or spin–orbit coupling", "program": "dft", "known_error": "In our tests on 44 magnetic insulators of 3d metals, HSE06 missed the measured gap, mostly an edge of absorption, by 0.7 eV on average, and was usually too wide."}, "notes": ["Whether the gap is direct is judged in the zone of the magnetic cell, which is 4 times as large as the crystal's primitive cell and folds its bands.", "HSE06 can open a false gap in a magnetic chalcogenide, pnictide or intermetallic compound of V, Cr, Fe, Co or Ni that is really a metal, or make a real gap far too wide: in one of our tests three times the measured one.", "The remaining notes are on the crystal's structure and ground state.", "r²SCAN+rVV10 can choose the wrong magnetic order, or give one to a crystal that really has none."], "caution": "The crystal's structure or ground state is in some doubt; see the notes after the results.", "values": {"band_gap_eV": 0.35, "gap_type": "indirect", "least_direct_gap_eV": 0.71}, "measured": ["Measured on CrSe2 (1H (trigonal prismatic) monolayer, P63/mmc): band gap 0.75 eV (monolayer, film, nanostructure, scanning tunneling spectroscopy)."], "structure": {"cell": {"a": 3.302, "c": 19.253}, "sites": [["Cr", "3a", 0, 0, 0], ["Se", "3a", 0, 0, 0.252], ["Se", "3a", 0, 0, 0.4148]], "relaxed_in": "r²SCAN+rVV10", "starting_structure": "a guess, made by putting other elements into another crystal's structure, and relaxing or resizing it with learned potentials"}, "ground_state": {"method": "r²SCAN+rVV10", "program": "dft", "energy_above_hull_meV_per_atom": 151, "band_gap_eV": 0.34, "magnetic_order": "antiferromagnetic", "kind_of_order_is_decided_in_this_method": false}, "notes_on_the_results": {"notes": ["The remaining notes are on the crystal's structure and ground state.", "Another structure of this formula, one from the Materials Project in space group P-3m1, lies 107 meV per atom below the crystal.", "The magnetic order is undecided, since the states that were compared may fill their orbitals differently.", "In its magnetic order, a distortion strains the crystal by up to 0.8% and shifts atoms by up to 0.01 Å, which is averaged out in the structure that is given."]}, "run_times": {"this_property": ["HSE06 single point with band energies (12 atoms, 36 k-points, bands at 14 k-points, spin-polarised): 2.2 min on 16 vCPUs (AMD EPYC).", "PBEsol+U single point, 6 runs (12 atoms, 12 k-points, spin-polarised): 7 to 10 s each on 4 vCPUs, summing to 55 s.", "PBEsol+U search for the lowest filling of the orbitals (12 atoms, 12 k-points, spin-polarised, light settings): 15 s on 4 vCPUs (Intel Xeon).", "HSE06 single point (12 atoms, 36 k-points, spin-polarised): 41 s on 16 vCPUs (AMD EPYC).", "Together these used 52 vCPU-minutes."]}}